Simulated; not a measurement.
{"material": "amorphous Zr₀.₉Si₀.₁O₁.₇₁N₀.₁₉ on monolayer WS₂", "family": "amorphous insulators on monolayer channels", "design": {"channel": "WS2", "host": "Zr", "guest": "Si", "share": 0.1, "nitrogen": 0.1}, "what": "one periodic stack of amorphous Zr₀.₉Si₀.₁O₁.₇₁N₀.₁₉ and monolayer WS₂, with two interfaces", "formula": "W12Zr35H8N8O70S24Si4", "method": "A stack is periodic, with one perfect trigonal prismatic sheet of 12 formula units between the two faces of a film of the insulator. The film was melted and quenched alone by the learned potential PET-MAD, with every mass set to 25 u, and four hydrogens on each face, which extra anions balance (two H₂O in an oxide). Restraints kept it within 21 Å, the anions apart, and each hydrogen on an anion near its face. That potential, with D3's dispersion, laid the sheet on the film and set the stack's height. Then r²SCAN+rVV10 relaxed its atoms for up to about eight steps at Γ, and r²SCAN at one other k-point lined up the sheet and the film's middle by the potentials at their atoms. The insulator's edges are medians over 6 cells of the glass alone, which PET-MAD quenched and r²SCAN relaxed. They are from PBE0 with 1/ε∞ of exact exchange, in one snapshot of PET-MAD's zero-point and 300 K vibrations. The sheet is cut from the 2H crystal, as r²SCAN+rVV10 relaxes that. Its edges are the free sheet's in HSE06, each moved as spin–orbit coupling moves r²SCAN's. The code is our DFT code, but for the crystal, the spin–orbit shifts and the glass's ε∞, which are VASP's.", "check_against_measurements": {"summary": "This method failed its check, against 20 barriers for holes by photoemission on MoS₂ and WS₂ of one or more layers. A change of insulator was 1.31 eV off (root mean square), where 0.5 was allowed and predicting no change gives 1.28. The values were 1.0 eV off, and the worst, one each of TiO₂ and ZnO, 2.5 eV. Three changes of channel on silica were 0.95 eV off, against 0.57. Six conduction edges by internal photoemission were from 0.4 eV too low to 1.4 eV too high. These figures are from before hydrogen was tethered to the anions in the melt. The channel's gap, which the barrier for electrons subtracts, is unchecked, as are the density, the permittivity and the bonds.", "properties": {}}, "caveats": ["The barriers rest on the dipoles of the film's faces, which the potential and the assumed amount of hydrogen set, and the standard errors leave that out. The potential feels no long-range field, and nothing keeps a film unpolarised. So a stack's barriers are for the film's middle, between faces whose own can differ by 2 eV. An insulator that is grown on a sheet may meet it quite differently, and its screening of the sheet's gap isn't included.", "A stack has a gap if r²SCAN gives it over 0.3 eV at its one k-point. The others are averaged in, and the mean is unsound if they are the majority.", "By our own rule, a cell is partly crystallised if its cations' strongest Bragg peak is over half a perfect crystal's. Glassy ones have 0.15 to 0.4 of it, and some lie between.", "The hybrid's gaps of these glasses can miss those of real films by about 2 eV either way. Silica's is 9.9 eV against a measured 8.9 (Afanas'ev and Stesmans, 2000).", "The quick quench leaves defects in some films, such as molecules of water, or silicon with under four anions."], "against_photoemission": "This very pair wasn't compared. In the check's ZrO₂ on monolayer WS₂, the barrier for holes is 0.57 eV below one group's measured value. Nitrogen moves the valence edge, and this design may miss by another amount.", "this_stack": {"electron_barrier_ev": 1.445, "hole_barrier_ev": 1.614, "r2scan_gap_at_one_k_point_ev": 2.494}, "mean_of_all_stacks": {"electron_barrier_ev": 1.427, "hole_barrier_ev": 1.63, "percent_with_a_gap": 100.0}, "partly_crystallised": false, "strongest_bragg_peak_of_the_cations": 0.19, "closest_pair_across_without_hydrogen": {"atoms": "S–O", "angstrom": 3.2}, "hydrogens_on_no_anion": 0, "oxygens_with_two_or_more_hydrogens": 0, "silicons_with_under_four_anions": 0, "quench_ps": 13.8, "structure_from_learned_potential": {"lattice_angstrom": [[10.97, 0.0, 0.0], [-5.485, 9.5, 0.0], [0.0, 0.0, 27.138]], "sites_fractional": [["W", 0.1781, 0.6648, 0.0558], ["S", 0.8445, 0.3319, 0.998], ["S", 0.8453, 0.3315, 0.1123], ["W", 0.3446, 0.9983, 0.0559], ["S", 0.0113, 0.665, 0.9983], ["S", 0.0108, 0.6645, 0.1133], ["W", 0.1775, 0.1645, 0.0557], ["S", 0.8442, 0.8312, 0.9986], ["S", 0.8452, 0.8327, 0.1137], ["W", 0.3444, 0.4983, 0.0562], ["S", 0.0113, 0.1647, 0.998], ["S", 0.0115, 0.1658, 0.1131], ["W", 0.5117, 0.832, 0.0565], ["S", 0.1792, 0.4991, 0.9981], ["S", 0.1773, 0.4982, 0.1133], ["W", 0.5113, 0.3312, 0.056], ["S", 0.1779, 0.9979, 0.9982], ["S", 0.1778, 0.9984, 0.1134], ["W", 0.6785, 0.665, 0.0566], ["S", 0.3447, 0.3319, 0.9985], ["S", 0.3441, 0.3312, 0.1134], ["W", 0.8445, 0.9985, 0.0559], ["S", 0.5129, 0.665, 0.9998], ["S", 0.5111, 0.665, 0.1141], ["W", 0.6772, 0.1642, 0.0556], ["S", 0.3453, 0.8318, 0.9987], ["S", 0.3443, 0.8317, 0.1136], ["W", 0.8445, 0.4986, 0.0555], ["S", 0.5109, 0.1648, 0.9983], ["S", 0.5114, 0.165, 0.1135], ["W", 0.0112, 0.8317, 0.0559], ["S", 0.6776, 0.4986, 0.9985], ["S", 0.6782, 0.4977, 0.1136], ["W", 0.0122, 0.3319, 0.0553], ["S", 0.6774, 0.9975, 0.9983], ["S", 0.6785, 0.9993, 0.1136], ["Zr", 0.5154, 0.3897, 0.6625], ["N", 0.1776, 0.8068, 0.4256], ["O", 0.8435, 0.5519, 0.4169], ["Zr", 0.1797, 0.2036, 0.5108], ["Zr", 0.0372, 0.8784, 0.5378], ["Zr", 0.3637, 0.696, 0.8247], ["Si", 0.0244, 0.7895, 0.6567], ["O", 0.0479, 0.4795, 0.4034], ["Zr", 0.7024, 0.2603, 0.528], ["Zr", 0.3601, 0.3383, 0.8092], ["O", 0.73, 0.6007, 0.7674], ["Zr", 0.6382, 0.0327, 0.6076], ["O", 0.205, 0.8412, 0.5569], ["O", 0.5547, 0.8207, 0.7887], ["N", 0.9902, 0.6302, 0.6764], ["O", 0.4591, 0.6807, 0.5522], ["Zr", 0.8549, 0.9408, 0.6663], ["N", 0.5288, 0.3081, 0.2795], ["Zr", 0.5074, 0.6741, 0.6272], ["N", 0.1733, 0.3086, 0.7635], ["N", 0.4979, 0.6483, 0.4202], ["O", 0.3336, 0.0942, 0.4095], ["O", 0.4381, 0.5524, 0.7978], ["O", 0.037, 0.1231, 0.6671], ["Zr", 0.6533, 0.348, 0.7652], ["O", 0.6877, 0.8631, 0.6131], ["O", 0.2709, 0.1253, 0.7731], ["Zr", 0.864, 0.6537, 0.355], ["N", 0.3963, 0.9297, 0.7286], ["Zr", 0.215, 0.2079, 0.7109], ["O", 0.4297, 0.7301, 0.3037], ["O", 0.428, 0.8844, 0.6203], ["Zr", 0.8808, 0.4142, 0.6537], ["O", 0.4153, 0.4286, 0.3578], ["O", 0.6882, 0.3851, 0.6853], ["O", 0.6485, 0.164, 0.7666], ["Zr", 0.8124, 0.968, 0.3969], ["O", 0.9371, 0.9998, 0.5474], ["O", 0.9537, 0.8252, 0.6105], ["O", 0.093, 0.7944, 0.7839], ["O", 0.6943, 0.6375, 0.3243], ["O", 0.1, 0.0047, 0.4727], ["O", 0.4674, 0.3612, 0.7342], ["O", 0.7516, 0.882, 0.7293], ["O", 0.5889, 0.579, 0.4982], ["Zr", 0.3985, 0.9723, 0.4461], ["Zr", 0.5571, 0.9871, 0.3202], ["Zr", 0.2809, 0.7066, 0.5529], ["O", 0.5927, 0.162, 0.4634], ["O", 0.4035, 0.3327, 0.5091], ["O", 0.4802, 0.7477, 0.6943], ["Zr", 0.5513, 0.7505, 0.4854], ["Zr", 0.2938, 0.7587, 0.6859], ["O", 0.9794, 0.1793, 0.4801], ["O", 0.8835, 0.8267, 0.3973], ["O", 0.2332, 0.3244, 0.4428], ["O", 0.0486, 0.3321, 0.3348], ["Zr", 0.7399, 0.3223, 0.4103], ["Zr", 0.2404, 0.789, 0.3502], ["N", 0.8569, 0.442, 0.3329], ["O", 0.7506, 0.9219, 0.4721], ["Zr", 0.0223, 0.6091, 0.462], ["O", 0.1967, 0.8818, 0.6559], ["Zr", 0.1415, 0.386, 0.6264], ["O", 0.6549, 0.4066, 0.5471], ["O", 0.1463, 0.6035, 0.3165], ["O", 0.1498, 0.5126, 0.8332], ["O", 0.446, 0.8977, 0.3896], ["O", 0.8857, 0.4559, 0.7657], ["O", 0.6822, 0.1109, 0.2691], ["O", 0.4264, 0.8402, 0.4955], ["O", 0.2276, 0.621, 0.7452], ["O", 0.1578, 0.5804, 0.5042], ["O", 0.8082, 0.4131, 0.2191], ["O", 0.8226, 0.168, 0.4019], ["Zr", 0.9281, 0.6567, 0.7485], ["O", 0.1544, 0.3091, 0.5638], ["Zr", 0.6037, 0.9771, 0.7384], ["O", 0.2184, 0.0817, 0.5599], ["O", 0.0651, 0.8107, 0.3387], ["O", 0.3758, 0.1819, 0.652], ["Si", 0.0205, 0.4627, 0.3412], ["Zr", 0.4382, 0.2452, 0.3473], ["O", 0.5376, 0.3288, 0.8225], ["Zr", 0.7161, 0.3065, 0.2777], ["Zr", 0.3341, 0.0285, 0.6018], ["O", 0.3051, 0.3857, 0.6655], ["O", 0.2774, 0.3092, 0.8752], ["Zr", 0.0812, 0.4275, 0.7612], ["Zr", 0.1145, 0.9676, 0.398], ["O", 0.3495, 0.8683, 0.8365], ["Zr", 0.0446, 0.2834, 0.4078], ["O", 0.9582, 0.8409, 0.7017], ["O", 0.5073, 0.4903, 0.5939], ["O", 0.0072, 0.3596, 0.6889], ["O", 0.5969, 0.1828, 0.3519], ["Si", 0.8571, 0.0507, 0.5115], ["Zr", 0.4492, 0.4417, 0.4365], ["Si", 0.541, 0.4543, 0.5394], ["O", 0.6082, 0.6117, 0.6765], ["O", 0.7474, 0.0842, 0.5392], ["O", 0.3629, 0.9387, 0.3038], ["Zr", 0.2874, 0.9511, 0.7852], ["O", 0.8497, 0.3779, 0.4777], ["O", 0.2241, 0.1103, 0.3336], ["O", 0.9456, 0.6966, 0.5066], ["O", 0.5123, 0.0993, 0.5638], ["O", 0.748, 0.2528, 0.6053], ["N", 0.4119, 0.6813, 0.8951], ["O", 0.2839, 0.608, 0.6242], ["O", 0.5698, 0.3638, 0.409], ["Zr", 0.5281, 0.6456, 0.3457], ["O", 0.0187, 0.4617, 0.6002], ["Zr", 0.5956, 0.675, 0.7484], ["O", 0.7254, 0.0583, 0.6744], ["O", 0.017, 0.0937, 0.3838], ["O", 0.6683, 0.8826, 0.3456], ["H", 0.3452, 0.6789, 0.2842], ["H", 0.8433, 0.4329, 0.1861], ["H", 0.5073, 0.3579, 0.2523], ["H", 0.1692, 0.1227, 0.3087], ["H", 0.415, 0.7491, 0.921], ["H", 0.1431, 0.4627, 0.8632], ["H", 0.2907, 0.2998, 0.9097], ["H", 0.4383, 0.613, 0.9098]]}, "structure_after_r2scan": {"lattice_angstrom": [[10.97, 0.0, 0.0], [-5.485, 9.5, 0.0], [0.0, 0.0, 27.138]], "sites_fractional": [["W", 0.2008, 0.658, 0.0581], ["S", 0.8674, 0.3247, 0.0002], ["S", 0.8681, 0.3242, 0.1152], ["W", 0.3676, 0.9919, 0.0583], ["S", 0.0343, 0.6584, 0.0003], ["S", 0.0341, 0.6579, 0.116], ["W", 0.2005, 0.1577, 0.0582], ["S", 0.8675, 0.8247, 0.0005], ["S", 0.868, 0.8253, 0.1162], ["W", 0.3674, 0.4916, 0.0584], ["S", 0.0341, 0.1577, 0.0002], ["S", 0.0342, 0.1584, 0.1159], ["W", 0.5343, 0.8249, 0.0585], ["S", 0.2015, 0.4919, 0.0001], ["S", 0.2005, 0.4914, 0.116], ["W", 0.5345, 0.3249, 0.0582], ["S", 0.2009, 0.9914, 0.0004], ["S", 0.2009, 0.9916, 0.1161], ["W", 0.7013, 0.6581, 0.0585], ["S", 0.3674, 0.3249, 0.0005], ["S", 0.3675, 0.3245, 0.116], ["W", 0.8674, 0.9915, 0.0582], ["S", 0.5353, 0.6581, 0.0012], ["S", 0.5342, 0.6581, 0.1164], ["W", 0.7003, 0.1577, 0.058], ["S", 0.3677, 0.8252, 0.0006], ["S", 0.3672, 0.8247, 0.1161], ["W", 0.8673, 0.4916, 0.058], ["S", 0.5339, 0.1581, 0.0003], ["S", 0.5345, 0.1585, 0.1162], ["W", 0.0344, 0.8249, 0.0583], ["S", 0.7008, 0.4918, 0.0003], ["S", 0.7007, 0.4912, 0.116], ["W", 0.0349, 0.3249, 0.0578], ["S", 0.7004, 0.9909, 0.0003], ["S", 0.7009, 0.9918, 0.1161], ["Zr", 0.5182, 0.3918, 0.6583], ["N", 0.1625, 0.8094, 0.4234], ["O", 0.8302, 0.5565, 0.4163], ["Zr", 0.1675, 0.2018, 0.5103], ["Zr", 0.0304, 0.8779, 0.5374], ["Zr", 0.3671, 0.697, 0.8235], ["Si", 0.0305, 0.8056, 0.6585], ["O", 0.0326, 0.4811, 0.4016], ["Zr", 0.6917, 0.2602, 0.5255], ["Zr", 0.367, 0.3428, 0.8056], ["O", 0.7326, 0.6067, 0.7647], ["Zr", 0.6361, 0.0375, 0.6073], ["O", 0.1863, 0.8234, 0.5635], ["O", 0.5623, 0.8267, 0.7897], ["N", 0.0011, 0.6451, 0.6759], ["O", 0.4238, 0.6766, 0.554], ["Zr", 0.8572, 0.9497, 0.663], ["N", 0.5151, 0.3161, 0.2791], ["Zr", 0.4981, 0.6791, 0.6267], ["N", 0.175, 0.3079, 0.7573], ["N", 0.4882, 0.6547, 0.4201], ["O", 0.3165, 0.0957, 0.4071], ["O", 0.4414, 0.5542, 0.7925], ["O", 0.0417, 0.1372, 0.6639], ["Zr", 0.6576, 0.352, 0.7621], ["O", 0.6818, 0.8658, 0.6114], ["O", 0.2713, 0.1259, 0.7753], ["Zr", 0.8488, 0.6568, 0.3539], ["N", 0.3942, 0.9277, 0.7349], ["Zr", 0.2195, 0.1974, 0.7101], ["O", 0.407, 0.7335, 0.3047], ["O", 0.4268, 0.8909, 0.6249], ["Zr", 0.8881, 0.4306, 0.6471], ["O", 0.398, 0.432, 0.3582], ["O", 0.7009, 0.4021, 0.6819], ["O", 0.6527, 0.1693, 0.7632], ["Zr", 0.7935, 0.9658, 0.397], ["O", 0.929, 0.9996, 0.5478], ["O", 0.9559, 0.8394, 0.6126], ["O", 0.097, 0.7983, 0.7844], ["O", 0.6771, 0.6389, 0.3248], ["O", 0.0856, 0.0027, 0.4722], ["O", 0.4667, 0.3483, 0.7305], ["O", 0.7554, 0.8903, 0.7267], ["O", 0.5712, 0.5801, 0.4988], ["Zr", 0.3829, 0.9713, 0.4444], ["Zr", 0.5422, 0.9917, 0.3187], ["Zr", 0.2224, 0.6583, 0.561], ["O", 0.576, 0.1663, 0.4623], ["O", 0.3911, 0.3315, 0.5087], ["O", 0.486, 0.7629, 0.6954], ["Zr", 0.5286, 0.7525, 0.4874], ["Zr", 0.2919, 0.7668, 0.6879], ["O", 0.9665, 0.1772, 0.4806], ["O", 0.8691, 0.8285, 0.396], ["O", 0.2172, 0.3262, 0.4436], ["O", 0.0305, 0.3301, 0.3349], ["Zr", 0.7231, 0.3256, 0.4087], ["Zr", 0.2263, 0.7916, 0.3468], ["N", 0.8386, 0.4404, 0.3332], ["O", 0.7371, 0.9172, 0.4727], ["Zr", 0.0131, 0.6144, 0.4589], ["O", 0.202, 0.902, 0.6605], ["Zr", 0.1404, 0.3691, 0.6317], ["O", 0.6413, 0.4045, 0.5482], ["O", 0.1253, 0.6032, 0.3143], ["O", 0.158, 0.4999, 0.8323], ["O", 0.4288, 0.8999, 0.3866], ["O", 0.8884, 0.4634, 0.7662], ["O", 0.6652, 0.1158, 0.2671], ["O", 0.4223, 0.8527, 0.4914], ["O", 0.2254, 0.6197, 0.7455], ["O", 0.1473, 0.577, 0.4984], ["O", 0.8022, 0.4191, 0.2188], ["O", 0.8045, 0.1672, 0.4023], ["Zr", 0.9314, 0.6623, 0.7482], ["O", 0.1461, 0.3074, 0.5654], ["Zr", 0.6062, 0.9776, 0.7374], ["O", 0.2151, 0.075, 0.5562], ["O", 0.0509, 0.815, 0.3372], ["O", 0.3846, 0.1843, 0.6472], ["Si", 0.0031, 0.4617, 0.3399], ["Zr", 0.42, 0.2482, 0.3463], ["O", 0.5439, 0.3366, 0.8202], ["Zr", 0.6999, 0.3107, 0.2765], ["Zr", 0.3301, 0.0229, 0.6], ["O", 0.3063, 0.3732, 0.6633], ["O", 0.28, 0.3221, 0.871], ["Zr", 0.0809, 0.4271, 0.7605], ["Zr", 0.0999, 0.9724, 0.3955], ["O", 0.3458, 0.8604, 0.8415], ["Zr", 0.0261, 0.2846, 0.409], ["O", 0.9624, 0.855, 0.7032], ["O", 0.4992, 0.4965, 0.593], ["O", 0.9985, 0.3667, 0.6865], ["O", 0.58, 0.1864, 0.3503], ["Si", 0.8447, 0.0457, 0.5111], ["Zr", 0.4341, 0.4449, 0.4364], ["Si", 0.5284, 0.454, 0.5387], ["O", 0.5954, 0.609, 0.6759], ["O", 0.7366, 0.0827, 0.5383], ["O", 0.3481, 0.9463, 0.3018], ["Zr", 0.2901, 0.9527, 0.791], ["O", 0.8367, 0.3784, 0.4756], ["O", 0.2045, 0.1207, 0.3314], ["O", 0.9384, 0.6919, 0.5091], ["O", 0.512, 0.1002, 0.5647], ["O", 0.7601, 0.2645, 0.6018], ["N", 0.4236, 0.6702, 0.8917], ["O", 0.2799, 0.5992, 0.6342], ["O", 0.5557, 0.3692, 0.4078], ["Zr", 0.5108, 0.6489, 0.3457], ["O", 0.0433, 0.4891, 0.5959], ["Zr", 0.6012, 0.6841, 0.7464], ["O", 0.7297, 0.0651, 0.6728], ["O", 0.9991, 0.0955, 0.3848], ["O", 0.6523, 0.8866, 0.3442], ["H", 0.3315, 0.6815, 0.2815], ["H", 0.8612, 0.4301, 0.1912], ["H", 0.4917, 0.3669, 0.2526], ["H", 0.1472, 0.1507, 0.3143], ["H", 0.433, 0.7358, 0.9195], ["H", 0.1649, 0.4424, 0.8581], ["H", 0.2922, 0.3066, 0.905], ["H", 0.4462, 0.597, 0.9041]]}, "definitions": "The barrier for holes is the channel's valence edge less the insulator's, and that for electrons is the insulator's conduction edge less the channel's. By our own rule, the glass's valence edge passes over one filled level for every 20 anions, which in oxides usually puts it 0.2 to 0.7 eV under the highest, and with nitrogen can put it further. Its conduction edge passes over up to as many empty levels that are spread over fewer than ten atoms.", "run_times": ["r²SCAN and HSE06 on the channel in our DFT code, 2 runs (3 to 12 atoms): 22 to 28 s each on 16 vCPUs (AMD EPYC, Intel Xeon).", "melt, quench and vibrations of the glass with PET-MAD, 6 runs (102 atoms): 2,022 to 2,582 s each on 4 vCPUs (AMD EPYC).", "r²SCAN relaxation of the glass in our DFT code, 6 runs (102 atoms): 144 to 319 s each on 16 vCPUs (AMD EPYC, Intel Xeon).", "levels of the glass in our DFT code, once with HSE06 and twice with dielectric-dependent PBE0, 6 runs (102 atoms): 202 to 369 s each on 16 vCPUs (AMD EPYC).", "melt and quench of the film with PET-MAD, 16 runs (125 atoms): 2,022 to 3,255 s each on 4 vCPUs (AMD EPYC).", "relaxation of the sheet on the film with PET-MAD and D3, 16 runs (161 atoms): 455 to 691 s each on 4 vCPUs (AMD EPYC).", "r²SCAN+rVV10 relaxation of the stack in our DFT code, 16 runs (161 atoms): 67 to 342 s each on 16 vCPUs (AMD EPYC, Intel Xeon)."]}